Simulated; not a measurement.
{"formula": "NbIr6Al5", "space_group": "Immm", "property": "relaxed structure and formation energy", "method": {"name": "r²SCAN", "program": "our DFT code", "known_error": "On alloys and other crystals with few anions or none in our tests, it missed measured formation enthalpies by 0.05 eV per atom and volumes by 1.5% on average. Its competing phases and elements may have used any of our builds. Put on one zero, their energies agreed within 0.13 meV per atom in nine of ten, but about one magnetic run in fifty ended in another state."}, "notes": ["A learned potential took the relaxation's first steps, and DFT finished it. No distortion of lower symmetry was looked for, except any that an order of spins or orbitals brings, so the crystal may be unstable against one.", "The values with spin–orbit coupling rest on a further run, with no atom moved. All the others leave it out. In our tests on six compounds, our DFT code and VASP differed by 0.01 eV per atom on average in the coupling's effect on the formation energy.", "The hull is built from a list of measured and predicted phases of these elements, in the same method. Most of those were relaxed by a learned potential and then loosely by DFT, which in a few left the potential's cell as it was.", "In our tests the cohesive energies of 22 transition metals missed by 0.4 eV per atom on average, and a compound carries its elements' errors in proportion.", "The states at the Fermi level are averaged over about 0.1 eV.", "A label such as Ir1 counts that element's sites, in the structure's order.", "The formation energy is relative to bcc Nb, fcc Ir and fcc Al.", "Our list of phases has no other structure of this formula, so none was compared."], "structure": {"cell": {"a": 4.128, "b": 6.603, "c": 12.385}, "sites": [["Nb", "2a", 0, 0, 0], ["Ir", "4h", 0, 0.239, 0.5], ["Ir", "8l", 0, 0.2545, 0.1674], ["Al", "2d", 0.5, 0, 0.5], ["Al", "4i", 0, 0, 0.3317], ["Al", "4j", 0.5, 0, 0.1677]], "relaxed_in": "r²SCAN", "before_relaxation": {"source": "a calculated one from the Alexandria database", "space_group": "Immm", "cell": {"a": 4.154, "b": 6.672, "c": 12.453}, "sites": [["Nb", "2a", 0, 0, 0], ["Ir", "4h", 0, 0.2373, 0.5], ["Ir", "8l", 0, 0.2555, 0.1676], ["Al", "2d", 0.5, 0, 0.5], ["Al", "4i", 0, 0, 0.3312], ["Al", "4j", 0.5, 0, 0.1667]]}}, "values": {"formation_energy_eV_per_atom": -0.903, "energy_above_hull_meV_per_atom": 93, "cohesive_energy_eV_per_atom": 6.5, "band_gap_eV": 0.0, "states_at_fermi_level_per_eV_per_atom": 0.24, "unenhanced_sommerfeld_coefficient_mJ_per_K2_per_mol_of_atoms": 0.56, "density_g_per_cm3": 13.59, "volume_Å3_per_atom": 14.07, "magnetic_order": "none", "formation_energy_with_spin_orbit_eV_per_atom": -0.878, "band_gap_with_spin_orbit_eV": 0.0, "states_at_fermi_level_with_spin_orbit_per_eV_per_atom": 0.25, "dimensions_of_bonding": 3, "is_polar": false, "nearest_neighbours_Å": {"Ir–Al": 2.6, "Nb–Ir": 2.67}, "neighbours": {"Nb": "8 Ir (4 at 2.67 and 4 at 2.69 Å) and 4 Al at 2.93 Å", "Ir1": "6 Al (2 at 2.60, 2 at 2.61 and 2 at 2.70 Å), 2 Nb at 2.69 Å and 4 Ir at 2.93 Å", "Ir2": "7 Al at 2.61 to 2.66 Å, 1 Nb at 2.67 Å and 4 Ir (2 at 2.91 and 2 at 2.93 Å)", "Al1": "8 Ir (4 at 2.60 and 4 at 2.63 Å) and 4 Al at 2.93 Å", "Al2": "8 Ir (2 at 2.61, 4 at 2.62 and 2 at 2.64 Å) and 4 Al (2 at 2.90 and 2 at 2.93 Å)", "Al3": "8 Ir (2 at 2.61, 4 at 2.66 and 2 at 2.70 Å), 2 Al at 2.90 Å and 2 Nb at 2.93 Å"}, "lowest_mixture_of_other_formulas": [{"formula": "NbIr5Al4", "space_group": "P4/mmm", "share_of_atoms": 0.833, "formation_energy_eV_per_atom": -0.988, "structure_is_from": "Alexandria"}, {"formula": "IrAl", "space_group": "Pm-3m", "share_of_atoms": 0.167, "formation_energy_eV_per_atom": -1.037, "structure_is_from": "the Materials Project"}], "energy_above_that_mixture_meV_per_atom": 93}, "notes_on_the_results": {"notes": ["No lower state came from starting with parallel spins."]}, "run_times": {"relaxation_and_ground_state": ["The learned potential PET-MAD, first guess at the structure, which DFT may not use (12 atoms): 11 s on 4 vCPUs (AMD EPYC).", "Our DFT code, r²SCAN single point, 5 runs (12 atoms): from 10 s (192 k-points, light settings) to 25 s (480 k-points) on 4 vCPUs (Intel Xeon), summing to 81 s.", "Our DFT code, r²SCAN relaxation (12 atoms, 243 k-points, 5 steps): 8 s on 16 vCPUs (AMD EPYC).", "Our DFT code, r²SCAN single point with band energies (12 atoms, 300 k-points, bands at 210 k-points): 9 s on 16 vCPUs (AMD EPYC).", "Our DFT code, r²SCAN single point with density of states (12 atoms, 135 k-points, 1,080-point k-mesh for the density of states): 13 s on 16 vCPUs (Intel Xeon).", "Our DFT code, r²SCAN+SOC single point with density of states (12 atoms, 135 k-points, 1,080-point k-mesh for the density of states): 50 s on 16 vCPUs (Intel Xeon).", "Together these used 27 vCPU-minutes."]}}